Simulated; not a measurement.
{"formula": "La2Fe2Si2C", "space_group": "C2/m", "property": "magnetic ground state among collinear orders", "method": {"name": "r²SCAN", "program": "dft", "known_error": "On metals of V to Ni other than oxides and halides in our tests, it told rightly whether a magnet has a net moment or is an antiferromagnet in 82 of 96, made strong magnets' net moments 14% too large on average, and gave moments to 13 of 22 that have no magnetic order. Its competing phases and elements may have used any of our builds. Put on one zero, their energies agreed within 0.13 meV per atom in nine of ten, but about one magnetic run in fifty ended in another state."}, "notes": ["The moments are spins alone, and a site's is that within a sphere whose radius is about 0.4 of its atom's shortest bond.", "Plain r²SCAN's moments in the antiferromagnetic metals that we tested were about right where the measured ones are large, but 1 to 2 μB too high where those are about 2 μB or less. Plain r²SCAN also gives moments, small or large, to many metals that have no magnetic order."], "caution": "Some of these results are doubtful; see the notes after them.", "values": {"magnetic_order": "antiferromagnetic", "kind_of_order_is_decided_in_this_method": true, "net_moment_μB_per_formula_unit": 0.0, "site_moments_μB": {"Fe": [1.68, -1.68]}, "list_of_orders": [{"order": "the ground state's order (spins opposed in half of the Fe–Fe pairs at 3.11 Å, all at 3.62 Å, half at 5.60 Å and none at 5.64 Å)", "energy_meV_per_magnetic_atom": -155}, {"order": "spins opposed in half of the Fe–Fe pairs at 3.11 Å, all at 3.62 Å, half at 5.60 Å and all at 5.64 Å", "energy_meV_per_magnetic_atom": -139}, {"order": "spins opposed in all of the Fe–Fe pairs at 3.11 Å, all at 3.62 Å, all at 5.60 Å and all at 5.64 Å", "energy_meV_per_magnetic_atom": -114}, {"order": "spins opposed in none of the Fe–Fe pairs at 3.11 Å, all at 3.62 Å, none at 5.60 Å and all at 5.64 Å", "energy_meV_per_magnetic_atom": -89}, {"order": "no moments", "energy_meV_per_magnetic_atom": 0}]}, "structure": {"cell": {"a": 11.236, "b": 4.085, "c": 7.198, "beta": 128.99}, "sites": [["La", "4i", 0.4443, 0, 0.7014], ["Fe", "4i", 0.19, 0, 0.0863], ["Si", "4i", 0.1864, 0, 0.7555], ["C", "2a", 0, 0, 0]], "relaxed_in": "r²SCAN", "starting_structure": "a calculated one from the Materials Project"}, "ground_state": {"method": "r²SCAN", "program": "dft", "energy_above_hull_meV_per_atom": 0}, "notes_on_the_results": {"notes": ["By their coarse meshes of k-points, the list's energies can be several meV off.", "Spins are opposed in half of the Fe–Fe pairs at 3.11 Å and in all at 3.62 Å. The spins form (110) layers 1.4 to 2.3 Å apart, two up and two down.", "This is the lowest state found from 29 collinear starts. The list's distances and energies, per Fe, are from rougher runs with fewer k-points, on one structure close to the final one. With the two compared states relaxed and with the full k-points, this state lies 81 meV per Fe below the state without moments. The list leaves out further states, from −77 up.", "In its magnetic order, a distortion strains the crystal by up to 0.6% and shifts atoms by up to 0.04 Å, which is averaged out in the structure that is given."]}}